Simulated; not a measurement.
{"formula": "Zr4SbAsP2", "space_group": "P-6m2", "property": "Bader charges", "method": {"name": "r²SCAN, with Bader's analysis of the density", "program": "our DFT code", "known_error": "In our tests on over 100 crystals, our DFT code's and VASP's mean charges of an element differed by 0.01 e in the median, and by about 0.3 e at most, in perchlorates, where our DFT code's match a calculation with all the electrons."}, "notes": ["Sites are numbered by element in the order of the structure's list, and are given only where an element's atoms differ by 0.05 e or more.", "A Bader charge is not an oxidation state: in a salt it's usually smaller, and in an alloy it also counts how the atoms share the space.", "Our own script averages the atoms' charges, and gives any maximum of the density on a bond between two like atoms of a non-metal or metalloid to those atoms.", "Electrons between the atoms, as in an electride, count as an atom's unless the density has a maximum there.", "The values leave out spin–orbit coupling."], "structure": {"cell": {"a": 3.795, "c": 13.062}, "sites": [["Zr", "2g", 0, 0, 0.3661], ["Zr", "2h", "1/3", "2/3", 0.1517], ["Sb", "1a", 0, 0, 0], ["As", "1d", "1/3", "2/3", 0.5], ["P", "2i", "2/3", "1/3", 0.258]], "relaxed_in": "r²SCAN", "starting_structure": "a calculated one from the Open Quantum Materials Database"}, "values": {"mean_charges_e": {"Zr": 1.63, "Sb": -1.26, "As": -1.49, "P": -1.89}, "charges_of_unlike_sites_e": {"Zr1": 1.69, "Zr2": 1.58}, "mean_basin_volumes_Å3": {"Zr": 14.4, "Sb": 31.2, "As": 26.8, "P": 23.8}}, "ground_state": {"method": "r²SCAN", "program": "our DFT code", "energy_above_hull_meV_per_atom": 3, "magnetic_order": "none"}, "run_times": {"this_property": ["Our DFT code, r²SCAN single point with Bader charges (8 atoms, 676 k-points): 22 s on 4 vCPUs (AMD EPYC)."]}}